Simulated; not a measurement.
{"formula": "K2SrNpCl8", "space_group": "P2/m", "property": "band gap", "method": {"name": "HSE06, without phonons or spin–orbit coupling", "program": "dft", "known_error": "We have no test on such magnets, and in our tests on four magnetic dioxides of actinides HSE06 missed the measured gap by 0.3 eV on average."}, "notes": ["Spin–orbit coupling, which is left out, splits a partly filled f shell, and may change this gap markedly.", "Coordinates of k are in the reciprocal axes of the conventional cell.", "The remaining notes are on the crystal's structure and ground state.", "A partly filled 5f shell has several states in r²SCAN, and a calculation can end in one that is up to 0.1 eV per atom above the lowest, with another gap and another ranking of the magnetic orders.", "The ground state's moments on neptunium are the spins alone, without the orbital moments that spin–orbit coupling brings. The real moments on neptunium, and their order, may be quite different, or they may vanish.", "r²SCAN puts the filled 5f levels of neptunium too high and the empty ones too low, so the real gap may be much wider than r²SCAN's, as it was by 1.5 to 2 eV in our tests of three dioxides.", "r²SCAN+rVV10 can choose the wrong magnetic order, or give one to a crystal that really has none."], "caution": "The crystal's structure or ground state is in some doubt; see the notes after the results.", "values": {"band_gap_eV": 2.35, "gap_type": "direct", "valence_top_at": "zone-boundary point k = (0, 0, 0.5)", "conduction_bottom_at": "zone-boundary point k = (0, 0, 0.5)", "least_direct_gap_eV": 2.35, "band_gap_with_spin_orbit_eV": null}, "structure": {"cell": {"a": 7.267, "b": 9.686, "c": 4.802, "beta": 91.48}, "sites": [["K", "2i", 0, 0.2465, 0], ["Sr", "1g", 0.5, 0, 0.5], ["Np", "1h", 0.5, 0.5, 0.5], ["Cl", "2m", 0.2623, 0, -0.0041], ["Cl", "2n", 0.2888, 0.5, 0.0063], ["Cl", "4o", 0.2769, 0.2782, 0.5096]], "relaxed_in": "r²SCAN+rVV10", "starting_structure": "a calculated one from the Alexandria database"}, "ground_state": {"method": "r²SCAN+rVV10", "program": "dft", "energy_above_hull_meV_per_atom": 64, "band_gap_eV": 1.13, "band_gap_with_spin_orbit_eV": 1.03, "magnetic_order": "ferromagnetic", "kind_of_order_is_decided_in_this_method": false}, "notes_on_the_results": {"notes": ["Both edges belong to the majority spin.", "HSE06 with spin–orbit coupling isn't set up here for magnets. The change that the coupling makes in r²SCAN+rVV10 would leave a gap of 2.25 eV, but what it does to this partly filled shell there needn't hold in HSE06.", "The remaining notes are on the crystal's structure and ground state.", "The crystal's relaxation moved far from the starting structure.", "The magnetic order is undecided, since the lowest states are too close to rank with confidence."]}, "run_times": {"this_property": ["HSE06 single point with band energies, 2 runs (12 atoms, 24 k-points, bands at 5 k-points, spin-polarised): 3.0 to 5.7 min each on 16 vCPUs (Intel Xeon).", "PBEsol+U single point, 2 runs (12 atoms, 12 k-points, spin-polarised): 31 to 35 s each on 4 vCPUs (Intel Xeon).", "PBEsol+U search for the lowest filling of the orbitals (12 atoms, 12 k-points, spin-polarised, light settings): 84 s on 4 vCPUs (Intel Xeon).", "Together these used 2.5 vCPU-hours."]}}